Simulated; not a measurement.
{"formula": "ScNi2B2", "space_group": "C2/c", "property": "Bader charges", "method": {"name": "r²SCAN, with Bader's analysis of the density", "program": "our DFT code", "known_error": "In our tests on over 100 crystals, our DFT code's and VASP's mean charges of an element differed by 0.01 e in the median, and by about 0.3 e at most, in perchlorates, where our DFT code's match a calculation with all the electrons."}, "notes": ["A Bader charge is not an oxidation state: in a salt it's usually smaller, and in an alloy it also counts how the atoms share the space.", "Our own script averages the atoms' charges, and gives any maximum of the density on a bond between two like atoms of a non-metal or metalloid to those atoms.", "Electrons between the atoms, as in an electride, count as an atom's unless the density has a maximum there."], "caution": "The crystal's structure or ground state is in some doubt; see the notes after the results.", "values": {"mean_charges_e": {"Sc": 1.69, "Ni": -0.34, "B": -0.51}, "mean_basin_volumes_Å3": {"Sc": 10.5, "Ni": 12.9, "B": 9.3}}, "structure": {"cell": {"a": 8.219, "b": 4.852, "c": 6.836, "beta": 126.27}, "sites": [["Sc", "4e", 0, 0.1324, 0.25], ["Ni", "8f", 0.179, 0.3461, 0.7978], ["B", "8f", 0.1, 0.4189, 0.0177]], "relaxed_in": "r²SCAN", "starting_structure": "a guess, made by putting other elements into another crystal's structure, and relaxing or resizing it with learned potentials"}, "ground_state": {"method": "r²SCAN", "program": "our DFT code", "energy_above_hull_meV_per_atom": 50, "magnetic_order": "none"}, "notes_on_the_results": {"notes": ["The remaining notes are on the crystal's structure and ground state.", "Another structure of this formula, one from Alexandria in space group I4/mmm, lies 33 meV per atom below the crystal."]}, "run_times": {"this_property": ["Our DFT code, r²SCAN single point with Bader charges (10 atoms, 847 k-points): 26 s on 16 vCPUs (Intel Xeon)."]}}